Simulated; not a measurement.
{"formula": "Ti3Co2Pt", "space_group": "P4/mmm", "property": "magnetic moments under pressure", "method": {"name": "r²SCAN, from cells of slightly less and more volume with the shape and atoms relaxed, at 0 K", "program": "dft", "known_error": "In our tests of r²SCAN on three strongly magnetic metals, the net moment's fall with pressure was within 12% of the measured one in two of them, but three times too small in YFe₂, and in 29 crystals whose d ln m/d ln V was 1 or more, another meta-GGA found no magnetic order in half, and typically differed by a factor of two in the rest."}, "notes": ["The values leave out spin–orbit coupling.", "The remaining notes are on the crystal's structure and ground state.", "r²SCAN puts the magnetic metals Cr, Fe and Co too low in energy beside many of their compounds, so one that has been made can seem unstable, most of all where that element is among its competing phases.", "r²SCAN can give a metal moments that are too large, or that the real one lacks, and can choose the wrong order."], "caution": "The crystal's structure or ground state is in some doubt; see the notes after the results.", "structure": {"cell": {"a": 3.076, "c": 9.015}, "sites": [["Ti", "1a", 0, 0, 0], ["Ti", "2g", 0, 0, 0.3209], ["Co", "2h", 0.5, 0.5, 0.1649], ["Pt", "1d", 0.5, 0.5, 0.5]], "relaxed_in": "r²SCAN", "starting_structure": "a calculated one from the Alexandria database"}, "values": {"log_moment_slope_with_log_volume": 1.35, "hydrostatic_bulk_modulus_GPa": 174}, "ground_state": {"method": "r²SCAN", "program": "dft", "energy_above_hull_meV_per_atom": 48, "magnetic_order": "ferromagnetic", "kind_of_order_is_decided_in_this_method": false}, "notes_on_the_results": {"notes": ["With 2% less and more volume (steps of 0.02 in ln V), and the shape and atoms relaxed, in the same magnetic order, the pressure changes by +3.63 and −3.33 GPa, which is a bulk modulus of 174 GPa. Each 1% of volume changes a by 0.34% and c by 0.33%.", "The integral of the spin density's size, which is 0.64 μB per atom, changes by −2.67% when squeezed and by +2.72% when stretched, so d ln m/d ln V is 1.35. The net moment changes by +0.025 and −0.027 μB per formula unit.", "The remaining notes are on the crystal's structure and ground state.", "The crystal's relaxation moved far from the starting structure.", "The magnetic order is undecided, since the lowest states are too close to rank with confidence."]}, "run_times": {"this_property": ["r²SCAN relaxation in a fixed cell, 5 runs (6 atoms, 1,014 k-points, spin-polarised): from 9 s to 11 s (both of those: 3 steps) on 16 vCPUs (AMD EPYC), summing to 50 s."]}}